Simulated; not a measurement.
{"title": "K dissolved in Ti", "series": ["Guests in Ti, on the host's site", "K in elemental metals, on the host's site"], "method": "Plane-wave PAW DFT in our DFT code, in a neutral periodic cell of the ideal crystal, of fixed size, at 0 K, with no zero-point energy or spin–orbit coupling. The learned potential PET-OMat-S 1.0 proposed starting structures, and gives none of the values. r²SCAN relaxed them with quicker settings: a 2×2×2 k-mesh, a smearing of 0.2 eV, coarser grids, larger cores for a host's late metals, and plane waves that fade out around 390 eV. r²SCAN's energies are single points at those structures, on a 6×6×5 mesh (interpolated from a coarser one) with that cutoff at 390 eV and a search for lower electronic and magnetic states, and are extrapolated from a smearing of 0.1 eV to none. PBEsol, RPBE and optB86b-vdW gave single points on the coarse mesh, with spin only where r²SCAN has moments and with those structures stretched to each one's own lattice, and take r²SCAN's correction for the mesh.", "definitions": "A solution energy is that of putting one guest atom in the crystal, and is positive where that costs energy. The guest comes from body-centred cubic K. A removed host atom joins the host. A relaxation volume is by how much the defect would swell the crystal at a fixed shape (which the bulk modulus also assumes), from the cell's pressure. The strain energy is roughly what that swelling would take off the solution energy, and hasn't been taken off. A route's highest saddle includes the making of any vacancy, and so is its activation energy in equilibrium, along its easiest direction. Routes and sites that aren't listed aren't compared, and may be lower.", "known_errors": "These solution energies haven't been checked against measurements. In metals, solutes' activation energies by vacancies were on average 6% off the measured ones, and their differences 74%. That misses our mark for the differences. In tests, a final mesh 1.6 times as dense moved 9 solution energies by 0.03 eV on average (0.9% of their size, and 0.06 eV at most). Cells of twice the size moved 15 solution energies by 0.05 eV on average (1.4% of their size, and 0.19 eV at most). VASP in our DFT code's place moved 9 solution energies by 0.01 eV on average (0.3% of their size, and 0.03 eV at most).", "doubts": ["Some of these results are doubtful; see the notes after them."], "host": {"name": "Ti", "structure": "hexagonal close-packed", "space_group": "P6_3/mmc (194)", "r²SCAN lattice constants, Å": [2.936, 2.936, 4.639], "r²SCAN bulk modulus, GPa": 117, "supercell": "96 sites, at least 11.74 Å from their images"}, "sites": {"on the Ti site": {"solution energy, eV": {"r²SCAN": 4.72, "PBEsol": 4.46, "RPBE": 4.64, "optB86b-vdW": 4.36}, "agreement": "r²SCAN, PBEsol, RPBE and optB86b-vdW put it from 4.36 to 4.72 eV, a spread of 8% of r²SCAN's value.", "in r²SCAN": {"guest's nearest atoms' distances, Å": {"Ti": [3.01, 3.01, 3.01, 3.01, 3.01, 3.01, 3.05, 3.05, 3.05, 3.06, 3.06, 3.06]}, "guest's moment, μB": 0.01, "relaxation volume, Å³": 13.4, "those distances in the perfect crystal, Å": {"Ti": [2.87, 2.87, 2.87, 2.87, 2.87, 2.87, 2.94, 2.94, 2.94, 2.94, 2.94, 2.94]}, "guest's distance from the site, Å": 0.0, "largest move of a host atom, Å": 0.15, "strain energy of the fixed cell, eV": 0.04, "atoms around the guest (x y z from it, Å)": "Ti 0.00 1.81 2.40; Ti -1.57 -0.91 -2.40; Ti -1.57 -0.91 2.40; Ti 0.00 1.81 -2.40; Ti 1.57 -0.91 2.40; Ti 1.57 -0.91 -2.40; Ti 1.55 2.63 0.00; Ti -1.51 -2.66 0.00; Ti -3.05 0.02 0.00; Ti 1.51 -2.66 0.00; Ti -1.55 2.63 0.00; Ti 3.06 0.02 0.00"}}}, "compared": {"each route's highest saddle over the guest on its lowest site, eV": {"by vacancies": {"r²SCAN": 2.42, "PBEsol": 2.36, "RPBE": 2.23, "optB86b-vdW": 2.33}}}, "notes_on_the_results": {"doubts": ["The route by vacancies has doubts, which its own record lists."]}, "run_times": ["r²SCAN relaxation of the perfect supercell, in our DFT code (96 atoms): 96 s on 16 vCPUs (AMD EPYC).", "r²SCAN single points at the full cutoff, on the fine mesh with a search for lower electronic states, and on the coarse mesh, in our DFT code (96 atoms): 514 s on 16 vCPUs (AMD EPYC).", "single points in PBEsol, RPBE, optB86b-vdW, in our DFT code (96 atoms): 118 s on 8 vCPUs (AMD EPYC).", "relaxations of a reference crystal or molecule in each functional, in our DFT code, 4 runs (2 atoms): 6 to 15 s each on 8 vCPUs (AMD EPYC).", "a search for single sites' forms with the learned potential PET-OMat-S 1.0, which only proposes structures (96 atoms): 39 s on 4 vCPUs (AMD EPYC).", "r²SCAN relaxations of one site, in our DFT code (96 atoms): 159 s on 8 vCPUs (Intel Xeon 6975P-C).", "r²SCAN single points at the full cutoff, on the fine mesh with a search for lower electronic states, and on the coarse mesh, in our DFT code (96 atoms): 110 s on one H100.", "single points in PBEsol, RPBE, optB86b-vdW, in our DFT code (96 atoms): 23 s on one H100."]}